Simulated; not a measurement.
{"formula": "YCuSn2", "space_group": "P4/nmm", "property": "relaxed structure and formation energy", "method": {"name": "r²SCAN", "program": "dft", "known_error": "On alloys and other crystals with few anions or none in our tests, it missed measured formation enthalpies by 0.05 eV per atom and volumes by 1.5% on average. Its competing phases and elements may have used any of our builds. Put on one zero, their energies agreed within 0.13 meV per atom in nine of ten, but about one magnetic run in fifty ended in another state."}, "notes": ["A learned potential took the relaxation's first steps, and DFT finished it. No distortion of lower symmetry was looked for, except any that an order of spins or orbitals brings, so the crystal may be unstable against one.", "The values with spin–orbit coupling rest on a further run, with no atom moved. All the others leave it out.", "The hull is built from a list of measured and predicted phases of these elements, in the same method. Most of those were relaxed by a learned potential and then loosely by DFT, which in a few left the potential's cell as it was.", "In our tests the cohesive energies of 22 transition metals missed by 0.4 eV per atom on average, and a compound carries its elements' errors in proportion.", "The states at the Fermi level are averaged over about 0.1 eV.", "A label such as Sn1 counts that element's sites, in the structure's order.", "The formation energy is relative to hcp Y (ferromagnetic in r²SCAN, unlike the real metal; the moments lower that metal by about 40 meV per Y atom), fcc Cu and grey Sn.", "Our list of phases has no other structure of this formula, so none was compared.", "r²SCAN puts grey tin, the reference for Sn, about 0.1 eV per atom too far below white tin, the metal (against the real difference in Mehl et al., arXiv:2010.07168). So a metal's formation energy can be about 0.1 eV too high for each Sn atom, as our fit to measured intermetallics also finds, with a wide scatter. That changes its energy above the hull only where elemental Sn is a competing phase."], "structure": {"origin_choice": 2, "cell": {"a": 4.351, "c": 9.475}, "sites": [["Y", "2c", 0.25, 0.25, 0.236], ["Cu", "2a", 0.75, 0.25, 0], ["Sn", "2b", 0.75, 0.25, 0.5], ["Sn", "2c", 0.25, 0.25, 0.8413]], "relaxed_in": "r²SCAN", "before_relaxation": {"source": "a calculated one from the Alexandria database", "space_group": "P4/nmm", "origin_choice": 2, "cell": {"a": 4.399, "c": 9.399}, "sites": [["Y", "2c", 0.25, 0.25, 0.2344], ["Cu", "2a", 0.75, 0.25, 0], ["Sn", "2b", 0.75, 0.25, 0.5], ["Sn", "2c", 0.25, 0.25, 0.8336]]}}, "values": {"formation_energy_eV_per_atom": -0.479, "energy_above_hull_meV_per_atom": 32, "cohesive_energy_eV_per_atom": 4.11, "band_gap_eV": 0.0, "states_at_fermi_level_per_eV_per_atom": 0.45, "unenhanced_sommerfeld_coefficient_mJ_per_K2_per_mol_of_atoms": 1.05, "density_g_per_cm3": 7.22, "volume_Å3_per_atom": 22.42, "magnetic_order": "none", "formation_energy_with_spin_orbit_eV_per_atom": -0.479, "band_gap_with_spin_orbit_eV": 0.0, "states_at_fermi_level_with_spin_orbit_per_eV_per_atom": 0.44, "dimensions_of_bonding": 3, "is_polar": false, "nearest_neighbours_Å": {"Cu–Sn": 2.64, "Sn–Sn": 3.08, "Y–Cu": 3.12}, "neighbours": {"Y": "4 Cu at 3.12 Å and 8 Sn (4 at 3.16 and 4 at 3.32 Å) [1 more Sn at 3.74 Å]", "Cu": "4 Sn at 2.64 Å, 4 Cu at 3.08 Å and 4 Y at 3.12 Å", "Sn1": "4 Sn at 3.08 Å and 4 Y at 3.32 Å", "Sn2": "4 Cu at 2.64 Å and 4 Y at 3.16 Å [1 more Y at 3.74 Å]"}, "lowest_mixture_of_other_formulas": [{"formula": "YCuSn", "space_group": "F-43m", "share_of_atoms": 0.75, "formation_energy_eV_per_atom": -0.681, "structure_is_from": "our own calculations"}, {"formula": "Sn", "share_of_atoms": 0.25}], "energy_above_that_mixture_meV_per_atom": 32}, "notes_on_the_results": {"notes": ["The relaxed crystal is itself among the listed phases, one from Alexandria.", "No lower state came from starting with parallel or opposed spins."]}, "run_times": {"relaxation_and_ground_state": ["The learned potential PET-MAD, first guess at the structure, which DFT may not use (8 atoms): 11 s on 4 vCPUs (AMD EPYC).", "r²SCAN single point, 10 runs: from 7 s (8 atoms, 192 k-points, light settings) to 35 s (16 atoms, 98 k-points, spin-polarised, light settings) on 4 vCPUs (AMD EPYC), summing to 2.6 min.", "r²SCAN single point, 2 runs (16 atoms, 96 k-points, spin-polarised, light settings): 11 to 17 s each on 16 vCPUs (AMD EPYC).", "r²SCAN relaxation (8 atoms, 216 k-points, 6 steps): 21 s on 4 vCPUs (AMD EPYC).", "r²SCAN relaxation (8 atoms, 486 k-points, 6 steps): 11 s on 16 vCPUs (AMD EPYC).", "r²SCAN single point with band energies (8 atoms, 294 k-points, bands at 126 k-points): 18 s on 4 vCPUs (AMD EPYC).", "r²SCAN single point with density of states (8 atoms, 147 k-points, 1,176-point k-mesh for the density of states): 12 s on 4 vCPUs (AMD EPYC).", "r²SCAN+SOC single point with density of states (8 atoms, 147 k-points, 1,176-point k-mesh for the density of states): 22 s on 16 vCPUs (AMD EPYC).", "Together these used 31 vCPU-minutes."]}}